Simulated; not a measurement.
{"formula": "SrCaGeS4", "space_group": "P2_1/m", "property": "Bader charges", "method": {"name": "r²SCAN, with Bader's analysis of the density", "program": "our DFT code", "known_error": "In our tests on over 100 crystals, our DFT code's and VASP's mean charges of an element differed by 0.01 e in the median, and by about 0.3 e at most, in perchlorates, where our DFT code's match a calculation with all the electrons."}, "notes": ["A Bader charge is not an oxidation state: in a salt it's usually smaller, and in an alloy it also counts how the atoms share the space.", "Our own script averages the atoms' charges, and gives any maximum of the density on a bond between two like atoms of a non-metal or metalloid to those atoms.", "The remaining notes are on the crystal's structure and ground state.", "The gap in r²SCAN is typically 20 to 30% too narrow, by our tests."], "structure": {"cell": {"a": 6.623, "b": 6.696, "c": 8.032, "beta": 107.45}, "sites": [["Sr", "2e", 0.2447, 0.25, 0.4373], ["Ca", "2e", 0.2737, 0.25, 0.9451], ["Ge", "2e", 0.7328, 0.25, 0.8132], ["S", "2e", 0.9242, 0.25, 0.6311], ["S", "2e", 0.9263, 0.25, 0.0863], ["S", "4f", 0.4924, 0.0026, 0.2426]], "relaxed_in": "r²SCAN", "starting_structure": "a calculated one from the Alexandria database"}, "values": {"mean_charges_e": {"Sr": 1.59, "Ca": 1.56, "Ge": 1.43, "S": -1.15}, "mean_basin_volumes_Å3": {"Sr": 19.3, "Ca": 13.9, "Ge": 11.9, "S": 31.2}}, "ground_state": {"method": "r²SCAN", "program": "our DFT code", "energy_above_hull_meV_per_atom": 26, "magnetic_order": "none"}, "run_times": {"this_property": ["Our DFT code, r²SCAN single point with Bader charges (14 atoms, 120 k-points): 10 s on 16 vCPUs (AMD EPYC)."]}}